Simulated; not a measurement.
{"formula": "CaSc4Pt5", "space_group": "P4/mmm", "property": "relaxed structure and formation energy", "method": {"name": "r²SCAN", "program": "our DFT code", "known_error": "On alloys and other crystals with few anions or none in our tests, it missed measured formation enthalpies by 0.05 eV per atom and volumes by 1.5% on average. Its competing phases and elements may have used any of our builds. Put on one zero, their energies agreed within 0.13 meV per atom in nine of ten, but about one magnetic run in fifty ended in another state."}, "notes": ["A learned potential took the relaxation's first steps, and DFT finished it. No distortion of lower symmetry was looked for, except any that an order of spins or orbitals brings, so the crystal may be unstable against one.", "The values with spin–orbit coupling rest on a further run, with no atom moved. All the others leave it out. In our tests on six compounds, our DFT code and VASP differed by 0.01 eV per atom on average in the coupling's effect on the formation energy.", "The hull is built from a list of measured and predicted phases of these elements, in the same method. Most of those were relaxed by a learned potential and then loosely by DFT, which in a few left the potential's cell as it was.", "In our tests the cohesive energies of 22 transition metals missed by 0.4 eV per atom on average, and a compound carries its elements' errors in proportion.", "The states at the Fermi level are averaged over about 0.1 eV.", "A label such as Sc1 counts that element's sites, in the structure's order.", "The formation energy is relative to fcc Ca, hcp Sc (ferromagnetic in r²SCAN, unlike the real metal; the moments lower that metal by about 40 meV per Sc atom) and fcc Pt.", "Our list of phases has no other structure of this formula, so none was compared."], "structure": {"cell": {"a": 3.31, "c": 16.792}, "sites": [["Ca", "1a", 0, 0, 0], ["Sc", "2g", 0, 0, 0.2089], ["Sc", "2g", 0, 0, 0.4036], ["Pt", "1d", 0.5, 0.5, 0.5], ["Pt", "2h", 0.5, 0.5, 0.1237], ["Pt", "2h", 0.5, 0.5, 0.3114]], "relaxed_in": "r²SCAN", "before_relaxation": {"source": "a calculated one from the Open Quantum Materials Database", "space_group": "P4/mmm", "cell": {"a": 3.313, "c": 16.828}, "sites": [["Ca", "1a", 0, 0, 0], ["Sc", "2g", 0, 0, 0.2077], ["Sc", "2g", 0, 0, 0.4028], ["Pt", "1d", 0.5, 0.5, 0.5], ["Pt", "2h", 0.5, 0.5, 0.1207], ["Pt", "2h", 0.5, 0.5, 0.3093]]}}, "values": {"formation_energy_eV_per_atom": -1.257, "energy_above_hull_meV_per_atom": 1, "cohesive_energy_eV_per_atom": 5.92, "band_gap_eV": 0.0, "states_at_fermi_level_per_eV_per_atom": 0.48, "unenhanced_sommerfeld_coefficient_mJ_per_K2_per_mol_of_atoms": 1.13, "density_g_per_cm3": 10.79, "volume_Å3_per_atom": 18.4, "magnetic_order": "none", "formation_energy_with_spin_orbit_eV_per_atom": -1.223, "band_gap_with_spin_orbit_eV": 0.0, "states_at_fermi_level_with_spin_orbit_per_eV_per_atom": 0.49, "dimensions_of_bonding": 3, "is_polar": false, "nearest_neighbours_Å": {"Sc–Pt": 2.74, "Ca–Pt": 3.13}, "neighbours": {"Ca": "8 Pt at 3.13 Å, 4 Ca at 3.31 Å and 2 Sc at 3.51 Å", "Sc1": "8 Pt (4 at 2.74 and 4 at 2.91 Å), 5 Sc (1 at 3.27 and 4 at 3.31 Å) and 1 Ca at 3.51 Å", "Sc2": "8 Pt (4 at 2.81 and 4 at 2.85 Å) and 6 Sc (1 at 3.24, 1 at 3.27 and 4 at 3.31 Å)", "Pt1": "8 Sc at 2.85 Å and 6 Pt (2 at 3.17 and 4 at 3.31 Å)", "Pt2": "4 Sc at 2.74 Å, 4 Ca at 3.13 Å and 5 Pt (1 at 3.15 and 4 at 3.31 Å)", "Pt3": "8 Sc (4 at 2.81 and 4 at 2.91 Å) and 6 Pt (1 at 3.15, 1 at 3.17 and 4 at 3.31 Å)"}, "lowest_mixture_of_other_formulas": [{"formula": "CaSc3Pt4", "space_group": "P4/mmm", "share_of_atoms": 0.8, "formation_energy_eV_per_atom": -1.243, "structure_is_by_analogy": true}, {"formula": "ScPt", "space_group": "Cmcm", "share_of_atoms": 0.2, "formation_energy_eV_per_atom": -1.32, "structure_is_from": "OQMD"}], "energy_above_that_mixture_meV_per_atom": 1}, "notes_on_the_results": {"notes": ["The ScPt in the mixture lies 15 meV per atom below a measured form, which is in space group Pm-3m (COD 1523662).", "The relaxed crystal is itself among the listed phases, one from OQMD.", "No lower state came from starting with parallel spins."]}, "run_times": {"relaxation_and_ground_state": ["The learned potential PET-MAD, first guess at the structure, which DFT may not use (10 atoms): 12 s on 4 vCPUs (AMD EPYC).", "Our DFT code, r²SCAN single point, 5 runs (10 atoms): from 12 s (50 k-points, spin-polarised) to 20 s (484 k-points) on 4 vCPUs (AMD EPYC), summing to 81 s.", "Our DFT code, r²SCAN relaxation, 2 runs (10 atoms, 4 steps): 10 s (256 k-points) and 12 s (484 k-points) on 16 vCPUs (AMD EPYC).", "Our DFT code, r²SCAN single point with band energies (10 atoms, 288 k-points, bands at 141 k-points): 11 s on 16 vCPUs (AMD EPYC).", "Our DFT code, r²SCAN single point with density of states (10 atoms, 98 k-points, 784-point k-mesh for the density of states): 20 s on 4 vCPUs (AMD EPYC).", "Our DFT code, r²SCAN+SOC single point with density of states (10 atoms, 98 k-points, 784-point k-mesh for the density of states): 24 s on 16 vCPUs (AMD EPYC).", "Together these used 23 vCPU-minutes."]}}